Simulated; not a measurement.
{"formula": "C22H18CuN2O18Yb2", "space_group": "P-1", "property": "electric field gradients and quadrupole couplings", "method": {"name": "r²SCAN+rVV10", "program": "dft", "known_error": "In our tests on 74 crystals, none a known magnet or with a U, 83 quadrupole couplings lay typically 10% from the measured ones, but small ones can be far off, and in four salts with nearly degenerate d orbitals Fe's Mössbauer splittings were mostly 1.6 to 3 times too large."}, "notes": ["The gradients are for atoms at rest. Vzz is the tensor's principal value of largest size. A coupling is the size of eQVzz/h, for the isotope's tabulated quadrupole moment Q (Stone, IAEA, INDC(NDS)-0833, 2021). A site's number counts its element's sites in the structure's order.", "Spin–orbit coupling is left out, which can move the gradients at and beside Yb. In our tests it moved some heavy elements' by next to nothing, and Bi's in Bi₂Se₃ by over half.", "The gradients are those of the magnetic state, whose order, uneven filling of the orbitals or slight distortion can give a site a gradient or an asymmetry that the structure's symmetry forbids. Where it makes a site's atoms differ, the largest is given. An NQR line leaves out the hyperfine field of that order, which would split it.", "Our tests had no ²H, and no ¹⁴N in a molecule. Where water or a CH₃, NH₃ or NH₄ group turns, a measured coupling is an average, and can be far smaller.", "The remaining notes are on the crystal's structure and ground state.", "r²SCAN binds trivalent Yb too weakly, by about 0.6 eV for each Yb atom beyond its usual error, and divalent YbCl₂ by 0.4, in our tests against measurement. It also puts Yb's filled 4f levels too high, which narrows the gap of a compound of divalent Yb or closes it. r²SCAN binds monovalent Cu in oxides too weakly against divalent Cu and the metal, by about 0.1 eV for each Cu atom in our test against measurement. So it makes Cu₂O unstable against CuO and Cu, though the real one is stable.", "Beside the open 4f shell of trivalent Ce, Eu or Yb, the gap in r²SCAN+rVV10 usually opens at the 4f levels, and was 4 to 8 times too narrow in our tests on five oxides.", "r²SCAN+rVV10 can choose the wrong magnetic order, or give one to a crystal that really has none."], "caution": "Some of these results are doubtful; see the notes after them.", "structure": {"cell": {"a": 6.455, "b": 7.861, "c": 12.916, "alpha": 102.68, "beta": 91.3, "gamma": 101.46}, "sites": [["N", "2i", 0.2137, 0.8899, 0.0498], ["H", "2i", 0.0037, 0.9465, 0.3666], ["H", "2i", 0.0767, 0.6302, 0.9799], ["H", "2i", 0.1023, 0.2244, 0.2963], ["H", "2i", 0.146, 0.8279, 0.2723], ["H", "2i", 0.1523, 0.3027, 0.4207], ["H", "2i", 0.2153, 0.8893, 0.5162], ["H", "2i", 0.3793, 0.9942, 0.4295], ["H", "2i", 0.3597, 0.5101, 0.0601], ["H", "2i", 0.3326, 0.2753, 0.8348], ["Yb", "2i", 0.4302, 0.5748, 0.6497], ["Cu", "1a", 0, 0, 0], ["C", "2i", 0.0875, 0.8362, 0.3513], ["C", "2i", 0.0731, 0.3313, 0.6496], ["C", "2i", 0.209, 0.7159, 0.0312], ["C", "2i", 0.2694, 0.8722, 0.436], ["C", "2i", 0.2739, 0.9205, 0.7757], ["C", "2i", 0.3522, 0.1974, 0.1179], ["C", "2i", 0.369, 0.6521, 0.0737], ["C", "2i", 0.3726, 0.0087, 0.1114], ["C", "2i", 0.3873, 0.7226, 0.4155], ["C", "2i", 0.4591, 0.045, 0.8447], ["C", "2i", 0.4618, 0.2277, 0.8663], ["O", "2i", 0.0932, 0.926, 0.8058], ["O", "2i", 0.1301, 0.3694, 0.5619], ["O", "2i", 0.1587, 0.4308, 0.7363], ["O", "2i", 0.2028, 0.2188, 0.0598], ["O", "2i", 0.2152, 0.2882, 0.3518], ["O", "2i", 0.3125, 0.8271, 0.6877], ["O", "2i", 0.4422, 0.6686, 0.3234], ["O", "2i", 0.43, 0.6464, 0.4885], ["O", "2i", 0.481, 0.3243, 0.1752]], "relaxed_in": "r²SCAN+rVV10", "starting_structure": "a measured one from the Crystallography Open Database"}, "values": {"sites": {"N": {"Vzz_1e21_V_per_m2": -5.64, "asymmetry": 0.08, "isotope": "14N", "quadrupole_coupling_size_MHz": 2.79, "highest_NQR_line_MHz": 2.14}, "H1": {"Vzz_1e21_V_per_m2": 2.75, "asymmetry": 0.03, "isotope": "2H", "quadrupole_coupling_size_MHz": 0.19, "highest_NQR_line_MHz": 0.144}, "H2": {"Vzz_1e21_V_per_m2": 2.79, "asymmetry": 0.07, "isotope": "2H", "quadrupole_coupling_size_MHz": 0.193, "highest_NQR_line_MHz": 0.148}, "H3": {"Vzz_1e21_V_per_m2": 3.28, "asymmetry": 0.15, "isotope": "2H", "quadrupole_coupling_size_MHz": 0.227, "highest_NQR_line_MHz": 0.179}, "H4": {"Vzz_1e21_V_per_m2": 2.79, "asymmetry": 0.04, "isotope": "2H", "quadrupole_coupling_size_MHz": 0.193, "highest_NQR_line_MHz": 0.147}, "H5": {"Vzz_1e21_V_per_m2": 3.46, "asymmetry": 0.14, "isotope": "2H", "quadrupole_coupling_size_MHz": 0.239, "highest_NQR_line_MHz": 0.188}, "H6": {"Vzz_1e21_V_per_m2": 2.75, "asymmetry": 0.03, "isotope": "2H", "quadrupole_coupling_size_MHz": 0.19, "highest_NQR_line_MHz": 0.144}, "H7": {"Vzz_1e21_V_per_m2": 2.7, "asymmetry": 0.02, "isotope": "2H", "quadrupole_coupling_size_MHz": 0.187, "highest_NQR_line_MHz": 0.141}, "H8": {"Vzz_1e21_V_per_m2": 2.8, "asymmetry": 0.05, "isotope": "2H", "quadrupole_coupling_size_MHz": 0.194, "highest_NQR_line_MHz": 0.148}, "H9": {"Vzz_1e21_V_per_m2": 2.7, "asymmetry": 0.05, "isotope": "2H", "quadrupole_coupling_size_MHz": 0.187, "highest_NQR_line_MHz": 0.142}, "Yb": {"Vzz_1e21_V_per_m2": null}, "Cu": {"Vzz_1e21_V_per_m2": -9.12, "asymmetry": 0.49, "Vzz_axis": "at 88° to its shortest bond (to O)", "isotope": "63Cu", "quadrupole_coupling_size_MHz": 48.5, "highest_NQR_line_MHz": 25.2}, "C1": {"Vzz_1e21_V_per_m2": -0.87, "asymmetry": 0.94}, "C2": {"Vzz_1e21_V_per_m2": 4.21, "asymmetry": 0.44}, "C3": {"Vzz_1e21_V_per_m2": 3.15, "asymmetry": 0.91}, "C4": {"Vzz_1e21_V_per_m2": -1.02, "asymmetry": 0.83}, "C5": {"Vzz_1e21_V_per_m2": 3.64, "asymmetry": 0.21}, "C6": {"Vzz_1e21_V_per_m2": 3.54, "asymmetry": 0.28}, "C7": {"Vzz_1e21_V_per_m2": 3.54, "asymmetry": 0.18}, "C8": {"Vzz_1e21_V_per_m2": -1.9, "asymmetry": 0.9}, "C9": {"Vzz_1e21_V_per_m2": 4.22, "asymmetry": 0.53}, "C10": {"Vzz_1e21_V_per_m2": 2.75, "asymmetry": 0.26}, "C11": {"Vzz_1e21_V_per_m2": 4.3, "asymmetry": 0.21}, "O1": {"Vzz_1e21_V_per_m2": -12.2, "asymmetry": 0.38, "isotope": "17O", "quadrupole_coupling_size_MHz": 7.53, "highest_NQR_line_MHz": 2.2}, "O2": {"Vzz_1e21_V_per_m2": -10.4, "asymmetry": 0.86, "isotope": "17O", "quadrupole_coupling_size_MHz": 6.46, "highest_NQR_line_MHz": 1.75}, "O3": {"Vzz_1e21_V_per_m2": -11.2, "asymmetry": 0.54, "isotope": "17O", "quadrupole_coupling_size_MHz": 6.91, "highest_NQR_line_MHz": 1.97}, "O4": {"Vzz_1e21_V_per_m2": 9.66, "asymmetry": 0.94, "isotope": "17O", "quadrupole_coupling_size_MHz": 5.98, "highest_NQR_line_MHz": 1.6}, "O5": {"Vzz_1e21_V_per_m2": -13.9, "asymmetry": 0.71, "isotope": "17O", "quadrupole_coupling_size_MHz": 8.62, "highest_NQR_line_MHz": 2.4}, "O6": {"Vzz_1e21_V_per_m2": -12.0, "asymmetry": 0.79, "isotope": "17O", "quadrupole_coupling_size_MHz": 7.41, "highest_NQR_line_MHz": 2.03}, "O7": {"Vzz_1e21_V_per_m2": -11.3, "asymmetry": 0.5, "isotope": "17O", "quadrupole_coupling_size_MHz": 7.02, "highest_NQR_line_MHz": 2.02}, "O8": {"Vzz_1e21_V_per_m2": -11.2, "asymmetry": 0.91, "isotope": "17O", "quadrupole_coupling_size_MHz": 6.92, "highest_NQR_line_MHz": 1.86}, "O9": {"Vzz_1e21_V_per_m2": -13.2, "asymmetry": 0.53, "isotope": "17O", "quadrupole_coupling_size_MHz": 8.16, "highest_NQR_line_MHz": 2.33}}}, "ground_state": {"method": "r²SCAN+rVV10", "program": "dft", "energy_above_hull_meV_per_atom": 155, "magnetic_order": "ferrimagnetic", "kind_of_order_is_decided_in_this_method": false}, "notes_on_the_results": {"notes": ["In 10²¹ V/m², Vzz comes out as +5.58 (asymmetry 0.53) at Yb. That isn't given as a value, since the f shell may be partly filled, and this calculation can't be relied on for which of its orbitals are filled.", "By Löwdin's projections, Cu's d orbitals hold 9.28 electrons, and dxy + dx²−y² − (dxz + dyz)/2 − dz² is −0.58, with z along the axis of Vzz. These counts move charge from anions to cations, so they compare only between sites with like neighbours, and to about 0.03 electron. A positive imbalance makes Vzz more positive, but uneven p orbitals, which aren't counted, often outweigh it.", "Where the asymmetry is near 1, Vzz's sign and axis say little.", "The remaining notes are on the crystal's structure and ground state.", "The magnetic order is undecided, since the lowest states are too close to rank with confidence.", "The ground state's band edges weren't searched for again with spin–orbit coupling, so its gap with that may be too wide."]}, "run_times": {"this_property": ["r²SCAN+rVV10 single point with electric field gradients (63 atoms, 64 k-points, spin-polarised): 5.0 min on 16 vCPUs (AMD EPYC).", "r²SCAN+rVV10 single point (63 atoms, 64 k-points, spin-polarised): 5.0 min on 16 vCPUs (AMD EPYC).", "Together these used 2.6 vCPU-hours."]}}